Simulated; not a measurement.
{"formula": "ZnSb2O6", "space_group": "P4_2/mnm", "property": "an insulator's optical gap, which is its quasiparticle gap less the exciton's binding", "method": {"name": "G₀W₀ with the Wannier–Mott model, starting from the crystal as relaxed in r²SCAN", "program": "dft", "as_run": ["Optical gap by G₀W₀, with the Wannier–Mott model in place of the Bethe–Salpeter equation, in the DFT code, from r²SCAN's states on its structure from r²SCAN. Spin–orbit coupling, phonons and the ions' screening are left out."], "by_quantity": ["optical gap: G₀W₀ and the Wannier–Mott model, for the lowest exciton, which may be dark or indirect; with the binding by the Wannier–Mott model"], "in_general": "The lowest singlet exciton's binding energy is taken off G₀W₀'s gap from r²SCAN, which copper can make 1 eV too low. Spin–orbit coupling, phonons and the ions' screening are left out. The result missed 45 measured optical gaps above 3 eV by 0.4 eV on average, against HSE06's 0.8. It was 0.3 eV too high in d⁰ and f⁰ oxides under 5 eV, probably partly because our basis is incomplete, and averaged 0.3 too low above 5 eV. The DFT code calculates the quasiparticle levels and solves the equation. Our own scripts extrapolate both in k-points and basis, subtract the binding from the gap, and use the Wannier–Mott formula for an exciton that is too wide.", "caveats": ["No parameter was fitted to measurement, but r²SCAN is G₀W₀'s usual start here because it came nearest to measured gaps in tests, which may have included this crystal."]}, "notes": ["Optical gap by G₀W₀, with the Wannier–Mott model in place of the Bethe–Salpeter equation, in the DFT code, from r²SCAN's states on its structure from r²SCAN. Spin–orbit coupling, phonons and the ions' screening are left out."], "caution": "Some of these results are doubtful; see the notes after them.", "structure": {"cell": {"a": 4.682, "c": 9.294}, "sites": [["Zn", "2a", 0, 0, 0], ["Sb", "4e", 0, 0, 0.3322], ["O", "4f", 0.3111, 0.3111, 0], ["O", "8j", 0.3007, 0.3007, 0.3267]], "relaxed_in": "r²SCAN", "starting_structure": "a measured one from the Crystallography Open Database"}, "values": {"optical_gap_by_G₀W₀_and_the_Wannier–Mott_model_in_eV": "3.08 (with the binding by the Wannier–Mott model)", "energy_of_the_lowest_direct_exciton_by_G₀W₀_and_the_Wannier–Mott_model_in_eV": 3.08, "excess_of_the_least_direct_gap_over_the_band_gap_by_G₀W₀_before_the_exciton_in_eV": 0, "binding_energy_of_the_exciton_that_the_optical_gap_counts_in_eV": "0.16 (by the Wannier–Mott model)", "band_gap_by_G₀W₀_before_the_exciton_in_eV": 3.24, "is_found_to_have_a_dark_or_weak_lowest_exciton_with_no_bright_line_within_0.4_eV_(counted_as_no_if_its_brightness_isn't_calculated)": false}, "notes_on_the_results": {"notes": ["Band gap by G₀W₀: 3.24 eV, direct, at Γ. Other k-points, in another valley or along a flat band, lie so near an edge in energy that whether the gap is direct is too close to tell. Taken at face value, the valence band is 0.06 eV lower at a point near k = (0.43, 0, 0) than at Γ. In r²SCAN the valence-band top is at a point near k = (0.43, 0, 0), where G₀W₀'s band is too near its own top to tell which is higher. Here k is in the reciprocal axes of the conventional cell.", "The exciton is too wide for the equation's k-meshes, so its binding there isn't settled. The Wannier–Mott model stands in, with r²SCAN's masses and an electronic permittivity of 4.21 by perturbation theory. It gives a binding energy of 0.16 eV. The exciton's brightness isn't calculated.", "Optical gap: 3.08 eV, with a numerical error of about 0.11 eV."], "on_the_method": {"caveats": ["The exciton is too wide for the equation's k-meshes, so its binding there isn't settled. The Wannier–Mott model stands in, with r²SCAN's masses and an electronic permittivity of 4.21 by perturbation theory. It gives a binding energy of 0.16 eV."], "uncertainty_of_the_calculation": {"optical gap": "0.11 eV"}}}, "run_times": {"this_calculation": ["G₀W₀@r²SCAN quasiparticle energies with their ground state, 5 runs (18 atoms): from 17 s (4 k-points, 541 bands, 100 eV screening cutoff) to 54 s (32 k-points, 541 bands, 100 eV screening cutoff) on 4 vCPUs (Intel Xeon), summing to 3.0 min.", "G₀W₀@r²SCAN quasiparticle energies with their ground state (18 atoms, 4 k-points, 2,037 bands, 260 eV screening cutoff): 44 s on 16 vCPUs (Intel Xeon).", "r²SCAN single point with band energies, 3 runs (18 atoms): from 6 s (75 k-points, bands at 2 k-points) to 11 s (75 k-points, bands at 8 k-points) on 4 vCPUs, summing to 27 s.", "r²SCAN single point with band energies (18 atoms, 192 k-points, bands at 53 k-points): 10 s on 16 vCPUs (Intel Xeon).", "r²SCAN DFPT permittivity and Born charges with their ground state (18 atoms, 128 k-points, 400-point k-mesh for the field's response in a reduced basis): 4.3 min on 16 vCPUs (AMD EPYC).", "BSE@r²SCAN singlet and triplet excitons with their ground state and RPA screening, 4 runs (18 atoms, 12 valence and 1 conduction band, 164 empty bands in the screening, 50 eV screening cutoff): from 21 s (32 k-points) to 4.1 min (216 k-points) on 16 vCPUs (AMD EPYC), summing to 6.7 min.", "r²SCAN+SOC single point with band energies (18 atoms, 75 k-points, with a search for the band edges over many further k-points): 13 s on 16 vCPUs (Intel Xeon).", "Together these used 3.5 vCPU-hours."]}}